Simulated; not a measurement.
{"material": "amorphous Sn₀.₉Ti₀.₁O₂ on Si", "family": "amorphous insulators on silicon, germanium and other cubic channels", "design": {"channel": "Si", "host": "Sn", "guest": "Ti", "share": 0.1, "nitrogen": 0}, "what": "band alignment of amorphous Sn₀.₉Ti₀.₁O₂ and Si(001), as the mean of 10 stacks", "method": "A stack is periodic, with two abrupt interfaces on Si(001), and has no native oxide, interlayer, hydrogen or fixed charge. The insulator has just enough extra anions to take the electrons of the faces' cut bonds. The insulator was melted and quenched between the faces by the learned potential PET-MAD, with every mass set to 25 u, under restraints that keep the channel whole, its back bonds free of anions, the anions apart and the film unpolarised. Then r²SCAN relaxed it for up to about eight steps at one k-point, with the channel's inner planes held, and lined up the two sides by the potentials at their atoms. The insulator's edges are medians over 6 cells of the glass alone, which PET-MAD quenched and r²SCAN relaxed. They are from PBE0 with 1/ε∞ of exact exchange, in one snapshot of PET-MAD's zero-point and 300 K vibrations. The channel's edges are HSE06's at r²SCAN's lattice, with the valence edge raised as spin–orbit coupling raises r²SCAN's. The code is our DFT code, but for the channel's lattice and spin–orbit shift and the glass's ε∞, which are VASP's. The optical permittivity is from r²SCAN in VASP.", "check_against_measurements": {"summary": "This method failed its check, against internal photoemission from one group on 12 channels and photoemission from seven groups on silicon. Between channels, a change in the insulator's conduction edge over the channel's valence edge was 0.68 eV off (root mean square), where 0.5 was allowed and predicting no change gives 0.70. A change of insulator was 0.69 eV off for electrons, against 0.64, and 0.87 for holes, against 0.92. Without silica, both were about twice as far off as predicting no change. Against internal photoemission, the conduction edges of insulators other than silica lay 0.5 eV too low on silicon, on average, and 0.5 eV too high on germanium. Barriers for holes were 0.7 eV too high on average, and Al₂O₃'s and HfO₂'s on silicon 0.9 to 2.3 eV too high. Nine of the alloy channels weren't compared, SiGe among them. The channel's gap, which the barrier for electrons subtracts, is unchecked, as are the density, the permittivity and the bonds.", "properties": {}}, "caveats": ["The potential feels no long-range field, and it sets where the ions near the interface end up, and so the interface's dipole. Melting eight pairs again in r²SCAN moved their mean barriers by up to 0.7 eV, and the standard errors leave that out.", "A stack has a gap if r²SCAN gives it over 0.3 eV at its one k-point. The others are averaged in, and the mean is unsound if they are the majority.", "By our own rule, a cell is partly crystallised if its cations' strongest Bragg peak is over half a perfect crystal's. Glassy ones have 0.15 to 0.4 of it, and some lie between.", "The hybrid's gaps of these glasses can miss those of real films by about 2 eV either way. Silica's is 9.9 eV against a measured 8.9 (Afanas'ev and Stesmans, 2000)."], "percent_of_stacks_with_a_gap": 30.0, "channel_gap_ev": 1.117, "values": {"electron_barrier_ev": null, "hole_barrier_ev": null, "insulator_gap_ev": 3.42, "density_g_cm3": 5.752, "optical_permittivity": 4.032}, "standard_errors_of_sampling": {"electron_barrier_ev": 0.08, "hole_barrier_ev": 0.113, "insulator_gap_ev": 0.151, "density_g_cm3": 0.081, "optical_permittivity": 0.062}, "standard_deviation_between_stacks_ev": 0.181, "with_the_glass_edges_from": {"r2scan": {"electron_barrier_ev": null, "hole_barrier_ev": null}, "hse06": {"electron_barrier_ev": null, "hole_barrier_ev": null}, "dielectric_dependent_pbe0_at_rest": {"electron_barrier_ev": null, "hole_barrier_ev": null}}, "partly_crystallised_but_counted_with_the_rest": {"stacks": "0 of 10", "cells_of_the_glass": "0 of 6"}, "definitions": "The barrier for holes is the channel's valence edge less the insulator's, and that for electrons is the insulator's conduction edge less the channel's. By our own rule, the glass's valence edge passes over one filled level for every 20 anions, which in oxides usually puts it 0.2 to 0.7 eV under the highest, and with nitrogen can put it further. Its conduction edge passes over up to as many empty levels that are spread over fewer than ten atoms.", "notes_on_the_results": {"why_null": "Most of this design's stacks have no gap, so charge can cross their interfaces and pin the line-up. The mean barriers are left null, as are those of each stack with no gap."}, "run_times": ["r²SCAN and HSE06 on the channel's crystal in our DFT code (8 atoms): 26 s on 16 vCPUs (Intel Xeon).", "melt, quench and vibrations of the glass with PET-MAD, 6 runs (111 atoms): 895 to 1,900 s each on 4 vCPUs (AMD EPYC, Intel Xeon).", "r²SCAN relaxation of the glass in our DFT code, 6 runs (111 atoms): 127 to 674 s each on 16 vCPUs (AMD EPYC, Intel Xeon).", "levels of the glass in our DFT code, once with HSE06 and twice with dielectric-dependent PBE0, 6 runs (111 atoms): 401 to 671 s each on 16 vCPUs (AMD EPYC, Intel Xeon).", "melt and quench of the insulator on the channel with PET-MAD, 10 runs (224 atoms): 416 to 1,428 s each on 16 vCPUs (AMD EPYC, Intel Xeon).", "r²SCAN relaxation of the stack in our DFT code, 10 runs (224 atoms): 136 to 316 s each on 16 vCPUs (AMD EPYC, Intel Xeon)."]}